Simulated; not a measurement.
{"formula": "Gd2H4Te", "space_group": "R-3m", "property": "electric field gradients and quadrupole couplings", "method": {"name": "r²SCAN", "program": "dft", "known_error": "In our tests on 74 crystals, none a known magnet or with a U, 83 quadrupole couplings lay typically 10% from the measured ones, but small ones can be far off, and in four salts with nearly degenerate d orbitals Fe's Mössbauer splittings were mostly 1.6 to 3 times too large."}, "notes": ["The gradients are for atoms at rest. Vzz is the tensor's principal value of largest size. A coupling is the size of eQVzz/h, for the isotope's tabulated quadrupole moment Q (Stone, IAEA, INDC(NDS)-0833, 2021). A site's number counts its element's sites in the structure's order.", "Spin–orbit coupling is left out, which can move the gradients at and beside Gd and Te. In our tests it moved some heavy elements' by next to nothing, and Bi's in Bi₂Se₃ by over half.", "The gradient at Gd is less sure than the known error says: in our tests on three metals, Gd's was 0.4 to 1.6 times the measured one.", "The gradients are those of the magnetic state, whose order, uneven filling of the orbitals or slight distortion can give a site a gradient or an asymmetry that the structure's symmetry forbids. Where it makes a site's atoms differ, the largest is given. An NQR line leaves out the hyperfine field of that order, which would split it.", "Our tests had no ²H.", "The remaining notes are on the crystal's structure and ground state.", "The gap in r²SCAN is typically 20 to 30% too narrow, by our tests.", "r²SCAN can choose the wrong magnetic order, or give one to a crystal that really has none."], "values": {"sites": {"Gd": {"Vzz_1e21_V_per_m2": 5.48, "asymmetry": 0.02, "Vzz_axis": "along c (towards a neighbouring H)", "isotope": "155Gd", "quadrupole_coupling_size_MHz": 168, "highest_NQR_line_MHz": 84.2}, "H1": {"Vzz_1e21_V_per_m2": 0.172, "asymmetry": 0.0, "isotope": "2H", "quadrupole_coupling_size_MHz": 0.012, "highest_NQR_line_MHz": 0.009}, "H2": {"Vzz_1e21_V_per_m2": -0.45, "asymmetry": 0.0, "isotope": "2H", "quadrupole_coupling_size_MHz": 0.031, "highest_NQR_line_MHz": 0.023}, "Te": {"Vzz_1e21_V_per_m2": 9.72, "asymmetry": 0.01}}}, "structure": {"cell": {"a": 3.891, "c": 22.883}, "sites": [["Gd", "6c", 0, 0, 0.2369], ["H", "6c", 0, 0, 0.1379], ["H", "6c", 0, 0, 0.4358], ["Te", "3a", 0, 0, 0]], "relaxed_in": "r²SCAN", "starting_structure": "a guess, made by putting other elements into a structure that a learned potential had relaxed, and scaling its cell"}, "ground_state": {"method": "r²SCAN", "program": "dft", "energy_above_hull_meV_per_atom": 15, "magnetic_order": "antiferromagnetic"}, "run_times": {"this_property": ["r²SCAN single point with electric field gradients (14 atoms, 200 k-points, spin-polarised): 14 s on 16 vCPUs (Intel Xeon)."]}}